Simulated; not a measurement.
{"series": "CH3CH(CH2)CH3* → CH3C(CH2)CH3* + H* (CH3CH(CH2)CH3 is isobutyl, C4H9), on the clean faces of conductors", "what_changes": "the face", "about": "These values are gathered from the members' own records, and the series may have further members that aren't given here. A pair of members is compared in the methods that have both. The methods disagree on it if two put it in opposite orders, each by more than any stated margin, and it's otherwise too close to tell if one is within that margin. Signs are counted likewise. A percentage is null where the mean size is within the margin. Agreement between methods doesn't show that they're right.", "quantities": [{"quantity": "the reaction's energy, in eV", "methods_and_checks": ["Plane-wave PAW DFT. rev-vdW-DF2 made the structures and vibrations, from starts that learned potentials proposed, and r²SCAN+rVV10, optB88-vdW and RPBE are single points on those structures. optB88-vdW is close kin to rev-vdW-DF2, so their agreement shows little, and RPBE has no dispersion, so it binds large fragments too weakly. A star marks what is adsorbed. Each fragment is alone in its cell on a clean face, where a film that grows is crowded and rough. Energies are electronic, with no zero-point energy unless they say so. Against 9 binding energies of H, O and small molecules on Ru, Rh and Ir, derived from measurements, the mean absolute error was 0.33 eV (29% of the mean size) in rev-vdW-DF2, 0.49 (43%) in r²SCAN+rVV10, 0.33 (29%) in optB88-vdW and 0.29 (25%) in RPBE. In rev-vdW-DF2, all of them were too strong. RPBE's error is mostly that of NH₃ and two alkanes, which it binds too weakly or not at all. In rev-vdW-DF2, 7 differences between them of over 0.2 eV (0.61 on average) were 25% off, and 100% had the right sign. So rev-vdW-DF2 missed our pass mark (0.2 eV and 25%, with differences under 50% off and 85% right in sign). Trends between faces are barely tested. No measured case had a halogen, a precursor or a large ligand, or was on Mo or a compound."], "members": [{"member": "Al₃Sc(111)", "rev-vdW-DF2": 0.19, "r²SCAN+rVV10": 0.21, "optB88-vdW": 0.13, "RPBE": 0.06}, {"member": "Al₃Ta(110)", "rev-vdW-DF2": 0.73, "r²SCAN+rVV10": 0.74, "optB88-vdW": 0.73, "RPBE": 0.8}, {"member": "Al₃Ti(110)", "rev-vdW-DF2": 0.34, "r²SCAN+rVV10": 0.34, "optB88-vdW": 0.37, "RPBE": 0.5}, {"member": "CoAl(110)", "rev-vdW-DF2": -0.64, "r²SCAN+rVV10": -0.73, "optB88-vdW": -0.54, "RPBE": -0.38}, {"member": "D0₂₃-ZrAl₃(110)", "rev-vdW-DF2": 0.12, "r²SCAN+rVV10": 0.18, "optB88-vdW": 0.1, "RPBE": 0.35}, {"member": "IrAl(110)", "rev-vdW-DF2": -0.58, "r²SCAN+rVV10": -0.73, "optB88-vdW": -0.48, "RPBE": -0.33}, {"member": "NiAl(100)", "rev-vdW-DF2": -0.3, "r²SCAN+rVV10": -0.28, "optB88-vdW": -0.36, "RPBE": -0.08}, {"member": "NiAl(110)", "rev-vdW-DF2": -0.07, "r²SCAN+rVV10": -0.09, "optB88-vdW": -0.07, "RPBE": -0.14}, {"member": "Ni₂Al₃(10-11)", "rev-vdW-DF2": -0.17, "r²SCAN+rVV10": -0.14, "optB88-vdW": -0.22, "RPBE": -0.02}, {"member": "RhAl(110)", "rev-vdW-DF2": -0.41, "r²SCAN+rVV10": -0.52, "optB88-vdW": -0.32, "RPBE": -0.17}, {"member": "RuAl(100)", "rev-vdW-DF2": 0.45, "r²SCAN+rVV10": 0.73, "optB88-vdW": 0.37, "RPBE": 0.59}, {"member": "RuAl(110)", "rev-vdW-DF2": -0.44, "r²SCAN+rVV10": -0.46, "optB88-vdW": -0.42, "RPBE": -0.34}, {"member": "γ-TiAl(110)", "rev-vdW-DF2": -0.16, "r²SCAN+rVV10": -0.21, "optB88-vdW": -0.12, "RPBE": 0.01}, {"member": "η₂-CuAl(001)", "rev-vdW-DF2": 0.27, "r²SCAN+rVV10": 0.41, "optB88-vdW": 0.17, "RPBE": 0.48}, {"member": "θ-CuAl₂(001)", "rev-vdW-DF2": 0.27, "r²SCAN+rVV10": 0.19, "optB88-vdW": 0.22, "RPBE": 0.54}, {"member": "θ-CuAl₂(101)", "rev-vdW-DF2": 0.55, "r²SCAN+rVV10": 0.52, "optB88-vdW": 0.56, "RPBE": 0.58}], "agreement": {"margin": 0.05, "all methods but RPBE": {"on_each_member's_sign": {"agree": 16, "disagree": 0}, "on_each_pair's_order": {"agree": 105, "disagree": 4, "too_close_to_tell": 11}}, "all methods": {"on_each_member's_sign": {"agree": 14, "disagree": 0, "too_close_to_tell": 2}, "on_each_pair's_order": {"agree": 97, "disagree": 9, "too_close_to_tell": 14}}, "r²SCAN+rVV10 against rev-vdW-DF2": {"on_each_member's_sign": {"agree": 16, "disagree": 0}, "on_each_pair's_order": {"agree": 109, "disagree": 2, "too_close_to_tell": 9}, "mean_difference": 0.000625, "mean_absolute_difference_as_percent_of_the_mean_size": 19.5, "mean_absolute_difference_in_changes_between_members_as_percent_of_their_mean_size": 22.3}, "optB88-vdW against rev-vdW-DF2": {"on_each_member's_sign": {"agree": 16, "disagree": 0}, "on_each_pair's_order": {"agree": 112, "disagree": 0, "too_close_to_tell": 8}, "mean_difference": -0.00188, "mean_absolute_difference_as_percent_of_the_mean_size": 14.2, "mean_absolute_difference_in_changes_between_members_as_percent_of_their_mean_size": 15.0}, "RPBE against rev-vdW-DF2": {"on_each_member's_sign": {"agree": 14, "disagree": 0, "too_close_to_tell": 2}, "on_each_pair's_order": {"agree": 103, "disagree": 4, "too_close_to_tell": 13}, "mean_difference": 0.144, "mean_absolute_difference_as_percent_of_the_mean_size": 47.5, "mean_absolute_difference_in_changes_between_members_as_percent_of_their_mean_size": 26.6}}}, {"quantity": "the barrier, as the rise from the reactants to the highest of them, the top and the products, in eV", "methods_and_checks": ["Plane-wave PAW DFT. rev-vdW-DF2 made the structures and vibrations, from starts that learned potentials proposed, and r²SCAN+rVV10, optB88-vdW and RPBE are single points on those structures. optB88-vdW is close kin to rev-vdW-DF2, so their agreement shows little, and RPBE has no dispersion, so it binds large fragments too weakly. A star marks what is adsorbed. Each fragment is alone in its cell on a clean face, where a film that grows is crowded and rough. Energies are electronic, with no zero-point energy unless they say so. Against 15 barriers of small molecules on Ru, Rh, Ir and NiAl, derived from measurements (three are those of functionals that match molecular beams, one of them RPBE), the mean absolute error was 0.41 eV (46% of the mean size) in rev-vdW-DF2, 0.50 (55%) in r²SCAN+rVV10, 0.35 (39%) in optB88-vdW and 0.16 (18%) in RPBE. On average rev-vdW-DF2 put the 7 from the gas 0.56 eV (77%) too low, the 5 splittings on the surface 0.29 eV (31%) too low and the 3 recombinations 0.28 eV (22%) too high. In rev-vdW-DF2, 29 differences between them of over 0.2 eV (0.87 on average) were 58% off, and 86% had the right sign. So rev-vdW-DF2 missed our pass mark (0.2 eV and 25%, with differences under 50% off and 85% right in sign). RPBE met it. Trends between faces are barely tested. No measured case had a halogen, a precursor or a large ligand, or was on Mo or a silicide."], "members": [{"member": "Al₃Sc(111)", "rev-vdW-DF2": 0.65, "r²SCAN+rVV10": 0.73, "optB88-vdW": 0.65, "RPBE": 0.7}, {"member": "Al₃Ta(110)", "rev-vdW-DF2": 0.95, "r²SCAN+rVV10": 1.0, "optB88-vdW": 0.94, "RPBE": 1.02}, {"member": "Al₃Ti(110)", "rev-vdW-DF2": 1.0, "r²SCAN+rVV10": 1.04, "optB88-vdW": 0.99, "RPBE": 1.07}, {"member": "CoAl(110)", "rev-vdW-DF2": 0.17, "r²SCAN+rVV10": 0.14, "optB88-vdW": 0.26, "RPBE": 0.39}, {"member": "D0₂₃-ZrAl₃(110)", "rev-vdW-DF2": 0.92, "r²SCAN+rVV10": 0.95, "optB88-vdW": 0.98, "RPBE": 1.18}, {"member": "IrAl(110)", "rev-vdW-DF2": 0.51, "r²SCAN+rVV10": 0.48, "optB88-vdW": 0.55, "RPBE": 0.65}, {"member": "NiAl(100)", "rev-vdW-DF2": 0.74, "r²SCAN+rVV10": 0.78, "optB88-vdW": 0.73, "RPBE": 0.82}, {"member": "NiAl(110)", "rev-vdW-DF2": 0.66, "r²SCAN+rVV10": 0.73, "optB88-vdW": 0.66, "RPBE": 0.74}, {"member": "Ni₂Al₃(10-11)", "rev-vdW-DF2": 0.89, "r²SCAN+rVV10": 0.95, "optB88-vdW": 0.88, "RPBE": 0.94}, {"member": "RhAl(110)", "rev-vdW-DF2": 0.45, "r²SCAN+rVV10": 0.41, "optB88-vdW": 0.54, "RPBE": 0.62}, {"member": "RuAl(100)", "rev-vdW-DF2": 0.93, "r²SCAN+rVV10": 1.0, "optB88-vdW": 0.91, "RPBE": 0.98}, {"member": "RuAl(110)", "rev-vdW-DF2": 0.09, "r²SCAN+rVV10": 0.09, "optB88-vdW": 0.11, "RPBE": 0.13}, {"member": "γ-TiAl(110)", "rev-vdW-DF2": 0.88, "r²SCAN+rVV10": 0.9, "optB88-vdW": 0.94, "RPBE": 1.19}, {"member": "η₂-CuAl(001)", "rev-vdW-DF2": 0.99, "r²SCAN+rVV10": 1.03, "optB88-vdW": 0.97, "RPBE": 1.05}, {"member": "θ-CuAl₂(001)", "rev-vdW-DF2": 0.9, "r²SCAN+rVV10": 0.96, "optB88-vdW": 0.9, "RPBE": 1.03}, {"member": "θ-CuAl₂(101)", "rev-vdW-DF2": 1.03, "r²SCAN+rVV10": 1.12, "optB88-vdW": 1.07, "RPBE": 1.19}], "agreement": {"margin": 0.05, "all methods but RPBE": {"on_each_member's_sign": {"agree": 16, "disagree": 0}, "on_each_pair's_order": {"agree": 89, "disagree": 0, "too_close_to_tell": 31}}, "all methods": {"on_each_member's_sign": {"agree": 16, "disagree": 0}, "on_each_pair's_order": {"agree": 84, "disagree": 7, "too_close_to_tell": 29}}, "r²SCAN+rVV10 against rev-vdW-DF2": {"on_each_member's_sign": {"agree": 16, "disagree": 0}, "on_each_pair's_order": {"agree": 95, "disagree": 0, "too_close_to_tell": 25}, "mean_difference": 0.0344, "mean_absolute_difference_as_percent_of_the_mean_size": 6.4, "mean_absolute_difference_in_changes_between_members_as_percent_of_their_mean_size": 14.5}, "optB88-vdW against rev-vdW-DF2": {"on_each_member's_sign": {"agree": 16, "disagree": 0}, "on_each_pair's_order": {"agree": 95, "disagree": 0, "too_close_to_tell": 25}, "mean_difference": 0.02, "mean_absolute_difference_as_percent_of_the_mean_size": 4.1, "mean_absolute_difference_in_changes_between_members_as_percent_of_their_mean_size": 13.3}, "RPBE against rev-vdW-DF2": {"on_each_member's_sign": {"agree": 16, "disagree": 0}, "on_each_pair's_order": {"agree": 90, "disagree": 5, "too_close_to_tell": 25}, "mean_difference": 0.121, "mean_absolute_difference_as_percent_of_the_mean_size": 16.5, "mean_absolute_difference_in_changes_between_members_as_percent_of_their_mean_size": 28.4}}}]}